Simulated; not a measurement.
{"formula": "YMg2Au4Ga", "space_group": "R-3m", "property": "electric field gradients and quadrupole couplings", "method": {"name": "r²SCAN", "program": "dft", "known_error": "In our tests on 74 crystals, 83 quadrupole couplings of various elements lay typically 10% from the measured ones, and within 25% four times in five, though small ones can be far off."}, "notes": ["The gradients are for atoms at rest. Vzz is the tensor's principal value of largest size. A coupling is the size of eQVzz/h, for the isotope's tabulated quadrupole moment Q (Stone, IAEA, INDC(NDS)-0833, 2021). A site's number counts its element's sites in the structure's order. The gradients are calculated with harder PAW data than usual, which can change the gradients at elements other than Au by about a tenth.", "Spin–orbit coupling is left out, which can move the gradients at and beside Au. In our tests it moved some heavy elements' by next to nothing, and Bi's in Bi₂Se₃ by over half."], "caution": "Some of these results are doubtful; see the notes after them.", "structure": {"cell": {"a": 4.553, "c": 25.538}, "sites": [["Y", "3a", 0, 0, 0], ["Mg", "6c", 0, 0, 0.2413], ["Au", "6c", 0, 0, 0.1263], ["Au", "6c", 0, 0, 0.393], ["Ga", "3b", 0, 0, 0.5]], "relaxed_in": "r²SCAN", "starting_structure": "a calculated one from the Alexandria database"}, "values": {"sites": {"Y": {"Vzz_1e21_V_per_m2": -1.02, "asymmetry": 0.0}, "Mg": {"Vzz_1e21_V_per_m2": 1.3, "asymmetry": 0.0, "isotope": "25Mg", "quadrupole_coupling_size_MHz": 6.26, "highest_NQR_line_MHz": 1.88}, "Ga": {"Vzz_1e21_V_per_m2": 0.54, "asymmetry": 0.0, "isotope": "69Ga", "quadrupole_coupling_size_MHz": 2.24, "highest_NQR_line_MHz": 1.12}}}, "ground_state": {"method": "r²SCAN", "program": "dft", "energy_above_hull_meV_per_atom": 99, "magnetic_order": "none"}, "notes_on_the_results": {"notes": ["At Au1, a coarser mesh of k-points changes the gradient by 21%.", "By Löwdin's projections, Au1's d orbitals hold 9.73 electrons, and dxy + dx²−y² − (dxz + dyz)/2 − dz² is −0.01, with z along the axis of Vzz; Au2's d orbitals hold 9.69 electrons, and dxy + dx²−y² − (dxz + dyz)/2 − dz² is +0.03, with z along the axis of Vzz. These counts move charge from anions to cations, so they compare only between sites with like neighbours, and to about 0.03 electron. A positive imbalance makes Vzz more positive, but uneven p orbitals, which aren't counted, often outweigh it.", "At Y, Mg and Ga, a coarser mesh of k-points may change the gradient by up to a quarter, or by 0.04 × 10²¹ V/m² where it is small."]}, "run_times": {"this_property": ["r²SCAN single point with electric field gradients, 2 runs (8 atoms, 800 eV cutoff): 23 s (1,372 k-points) and 39 s (2,916 k-points) on 16 vCPUs (AMD EPYC).", "r²SCAN single point (8 atoms, 722 k-points): 25 s on 4 vCPUs (AMD EPYC).", "Together these used 18 vCPU-minutes."]}}